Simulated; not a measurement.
{"formula": "Ca2Ni3Zn", "space_group": "P6_3/mmc", "property": "optical response and colour of a metal", "method": {"name": "r²SCAN", "program": "dft", "known_error": "In our tests on 21 metals, its reflectance near 633 nm missed the measured one by 4 percentage points in the median, but by 19 to 28 in copper, TiN and AuAl₂, and in an earlier test by 38 in VN."}, "notes": ["The spectrum is that of independent particles, without local fields or spin–orbit coupling. The free electrons' damping isn't calculated, but taken as 0.1 eV. The transitions between bands are smeared by 0.1 eV, and their lifetimes, which would smooth peaks and dips, are left out.", "A reflectance is a flat surface's at normal incidence, and the colour is that of its mirror reflection in daylight. They and ε are means over polarisations. The film is free-standing and has that mean ε, and the sunlight is AM1.5G. The sphere is far smaller than the wavelength, and a value for a range is a mean over photon energy. The dip is the lowest clear local minimum from 390 to 750 nm, and its place is only rough.", "The lowest plasmon is taken as the first energy at which ε₁ rises through zero with an ε₂ under 2, or under 5 if that zero is sharp. The strongest peak of energy loss can lie far higher. Over 8 eV ε₁ often grazes zero, so the plasmon can be many eV wide, and another zero could have counted. Its energy hasn't been tested against measurement."], "structure": {"cell": {"a": 5.195, "c": 8.207}, "sites": [["Ca", "4f", "1/3", "2/3", 0.0646], ["Ni", "6h", 0.8341, 0.6682, 0.25], ["Zn", "2a", 0, 0, 0]], "relaxed_in": "r²SCAN", "starting_structure": "a calculated one from the Alexandria database"}, "values": {"unscreened_plasma_energy_of_free_electrons_eV": 3.0, "least_unscreened_plasma_energy_over_polarisations_eV": 2.83, "polarisation_of_plasmon_and_onset": "along c", "lowest_plasmon_eV": 11.39, "interband_onset_eV": null, "reflectance_percent": {"450 nm": 54, "550 nm": 53, "633 nm": 61, "650 nm": 61}, "permittivity_at_633_nm": {"ε1": -6.6, "ε2": 18}, "dip_in_reflectance": {"wavelength_nm": 400, "reflectance_percent": 49}, "interband_ε2": {"0.5 eV": 93, "0.75 eV": 51, "1 eV": 34, "1.25 eV": 32, "1.5 eV": 24, "2 eV": 17, "3 eV": 10, "5 eV": 4.7}, "plasmonic_quality_−ε1/ε2_at_633_nm": 0.36, "colour_CIELAB": {"L*": 79, "a*": 6, "b*": 2, "C*": 6}, "sunlight_absorbed_by_an_opaque_piece_percent": 38, "daylight_through_a_10_nm_film_percent": 30, "width_of_hyperbolic_range_eV": 0.0, "absorption_of_a_small_sphere_in_water_um2_per_um3": {"400 to 700 nm": 20, "700 to 1350 nm": 5.2}, "mean_interband_ε2_from_800_to_2500_nm": 43}, "ground_state": {"method": "r²SCAN", "program": "dft", "energy_above_hull_meV_per_atom": 29, "magnetic_order": "none"}, "notes_on_the_results": {"notes": ["The free electrons' plasma energy is 3.00 eV (2.8 across c and 3.3 along c). The plasmon is given for light polarised along c, where the crystal conducts best. That polarisation's ε₁ first rises through zero at 1.29 eV, but with an ε₂ of 22 that is too damped to count as a plasmon. The lowest zero that is sharp, or has little loss, is the plasmon at 11.39 eV.", "For light polarised along c, the ε₂ of the transitions between bands is already over 1 at 0.3 eV, the lowest energy that is looked at, so no onset is given. A clear window, in which it stays under 1 just above the plasmon, is looked for only where the plasmon lies under 5 eV.", "The absorption of a small sphere of it in water has no strong, clear peak between 0.5 and 5 eV, but rises to 117 μm² per μm³ by 5 eV. The sphere's plasmon needs ε₁ near −3.5 and a small ε₂.", "From 6.98 eV to 8 eV, the highest that is looked at, ε₁ is negative for one polarisation and positive for another, and that is the widest of several such stretches. But to count as hyperbolic it has to be larger in size than ε₂ in both, and no such range is 0.05 eV wide. Within that stretch it comes nearest at 7.44 eV, where ε is 0.42 + 2.6i across c and −0.75 + 2.2i along c."]}, "run_times": {"this_property": ["r²SCAN single point with independent-particle optics (12 atoms, 486 k-points, 195 bands, k·p interpolation between the k-points): 2.5 min on 4 vCPUs (AMD EPYC)."]}}